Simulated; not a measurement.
{"formula": "Sr5ZnGa4", "space_group": "P4/mmm", "property": "plasma frequency and Fermi velocity", "method": {"name": "r²SCAN", "program": "The DFT code and BoltzTraP2 26.3.1", "known_error": "In our tests on 28 metals, its plasma frequencies missed the measured ones by 13% in the median and were mostly too high, most of all in the magnets Fe and FeSn, at 1.7 and 2.6 times the measured."}, "notes": ["BoltzTraP2 interpolated the bands from 507 irreducible k-points. The sums over the Fermi surface are at 300 K, without spin–orbit coupling. The plasma frequency is Drude's, unscreened. All electrons are taken to have one mean free path λ, which isn't calculated. Correlations that make electrons heavier are left out."], "structure": {"cell": {"a": 3.884, "c": 19.39}, "sites": [["Sr", "1a", 0, 0, 0], ["Sr", "2g", 0, 0, 0.1997], ["Sr", "2g", 0, 0, 0.3986], ["Zn", "1d", 0.5, 0.5, 0.5], ["Ga", "2h", 0.5, 0.5, 0.101], ["Ga", "2h", 0.5, 0.5, 0.2986]], "relaxed_in": "r²SCAN", "starting_structure": "a calculated one from the Alexandria database"}, "values": {"plasma_frequency_eV": 4.76, "rms_fermi_velocity_1e5_m_per_s": 6.79, "resistivity_times_mean_free_path_1e-16_ohm_m2": 15.4, "lowest_plasma_frequency_eV": 3.87, "highest_plasma_frequency_eV": 5.15, "resistivity_times_mean_free_path_along_best_axis_1e-16_ohm_m2": 13.3, "resistivity_times_mean_free_path_along_worst_axis_1e-16_ohm_m2": 22.2}, "ground_state": {"method": "r²SCAN", "program": "dft", "energy_above_hull_meV_per_atom": 102, "magnetic_order": "none"}, "notes_on_the_results": {"notes": ["The plasma frequency is 5.15 eV in the ab plane and 3.87 along c, with a root mean square of 4.76. On their own k-mesh, these sums have 0.55 states per eV and atom at the Fermi level.", "The resistivity times λ is 13.3 × 10⁻¹⁶ Ω m² in the ab plane and 22.2 along c, with a harmonic mean of 15.4."]}, "run_times": {"this_property": ["r²SCAN single point with band energies (10 atoms, 144 k-points, bands at 44 k-points): 21 s on 4 vCPUs (AMD EPYC).", "r²SCAN single point with band energies, 6 runs (10 atoms, 144 k-points): from 11 s (bands at 200 k-points) to 23 s (bands at 320 k-points) on 16 vCPUs (AMD EPYC), summing to 1.8 min.", "BoltzTraP2, band interpolation and Boltzmann transport, 4 runs (10 atoms, 11 bands): from 13 s (44 irreducible k-points) to 18 s (98 irreducible k-points) on 4 vCPUs (AMD EPYC), summing to 64 s.", "Together these used 34 vCPU-minutes."]}}